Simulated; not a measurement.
{"formula": "Ca5P3F", "space_group": "P6_3/mcm", "property": "surface energy and band edges", "of": {"face": "(1 0 -1 1)", "terminations": ["Ca, with P at 0.12 Å beneath it as cut", "CaP, with Ca at 0.40 Å beneath it as cut"]}, "method": {"name": "r²SCAN on a slab", "program": "dft"}, "notes": ["The cut breaks 15.1 Ca–P (2.82 to 3.02 Å) and 3.8 Ca–F (2.60 Å) bonds per nm², besides 7.5 Ca–P (3.47 Å) contacts, for the two new faces together.", "The slab's two sides differ, so its energy and stress are their means, and any pair of numbers is in the order of the terminations.", "The slab is bare and stoichiometric. A learned potential (PET-OMat) chose its cut and starting positions, from which r²SCAN relaxed it, with its middle held."], "caution": "Some of these results are doubtful; see the notes after them.", "values": {"mean_surface_energy_J_per_m2": null, "ionisation_energy_eV": null, "electron_affinity_eV": null}, "structure": {"cell": {"a": 8.237, "c": 6.509}, "sites": [["Ca", "4d", "1/3", "2/3", 0], ["Ca", "6g", 0.2468, 0, 0.25], ["P", "6g", 0.6086, 0, 0.25], ["F", "2b", 0, 0, 0]], "relaxed_in": "r²SCAN", "starting_structure": "a calculated one from the Open Quantum Materials Database", "slab": {"atoms": 54, "thickness_A": 14.4, "surface_cell": {"a": 8.24, "b": 10.5, "gamma": 66.9}}}, "ground_state": {"method": "r²SCAN", "program": "dft", "energy_above_hull_meV_per_atom": 0, "magnetic_order": "none"}, "notes_on_the_results": {"notes": ["More than 3.5 Å below the face, neighbouring atoms move 0.5 Å against each other as the slab relaxes, so it may no longer be a piece of this crystal. So its figures are unreliable, and none is given as a value.", "The remaining notes are on the crystal's structure and ground state.", "At its size, the gap in r²SCAN is typically 20 to 40% too narrow, by our tests, and can be under half the real one."], "on_the_method": {"known_error": "None applies, since it gives no value."}}, "run_times": {"this_property": ["The learned potential PET-OMat, first guess at the structure, which DFT may not use (18 atoms): 11 s on 4 vCPUs (AMD EPYC).", "The learned potential PET-OMat, screening and relaxations of candidate slabs, 3 runs (at most 128 atoms): from 3.1 min (1 face) to 12 min (12 faces) on 16 vCPUs (AMD EPYC), summing to 19 min.", "r²SCAN relaxation in a fixed cell, 7 runs (cell with vacuum): from 24 s (36 atoms, 6 k-points, 5 steps) to 3.8 min (180 atoms, 4 k-points, 6 steps) on 16 vCPUs (AMD EPYC), summing to 11 min.", "r²SCAN single point, 12 runs: from 14 s (36 atoms, 6 k-points, cell with vacuum) to 5.9 min (90 atoms, 42 k-points, cell with vacuum) on 16 vCPUs (AMD EPYC), summing to 16 min.", "r²SCAN single point, 5 runs: from 14 s (18 atoms, 30 k-points) to 29 s (36 atoms, 20 k-points) on 4 vCPUs (AMD EPYC), summing to 1.9 min.", "r²SCAN single point with band energies, 3 runs (cell with vacuum): from 1.9 min (54 atoms, 20 k-points, bands at 20 k-points) to 6.7 min (180 atoms, 4 k-points, bands at 14 k-points) on 16 vCPUs (AMD EPYC), summing to 12 min.", "r²SCAN single point with band energies, 2 runs (18 atoms, bands at 1 k-point): 9 s (4×4×4 k-mesh) and 9 s (36 k-points) on 4 vCPUs (AMD EPYC).", "HSE06 single point with band energies (18 atoms, 4×4×4 k-mesh, bands at 1 k-point): 28 s on 16 vCPUs (AMD EPYC).", "HSE06 single point, 2 runs (cell with vacuum): 57 s (36 atoms, 6 k-points) and 75 s (72 atoms, 2 k-points) on 16 vCPUs (AMD EPYC).", "Together these used 16 vCPU-hours.", "These runs were for 4 cuts of its faces together."]}}